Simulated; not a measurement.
{"formula": "NaUO2Br2", "space_group": "Amm2", "property": "refractive index and optical absorption", "method": {"name": "r²SCAN+U by independent particles, moved to HSE06's gap, without excitons, local fields, phonons or spin–orbit coupling", "program": "dft", "known_error": "We have no test on magnets, and in our tests on 54 other crystals with direct gaps over 1.2 eV, it missed the refractive index measured below the gap by 3% on average."}, "notes": ["In a magnet one shift for all transitions is crude, and those within an ion's own shell, which colour many such crystals, are missing. With uranium, spin–orbit coupling could lower the edge by anything from almost nothing to about 1.2 eV, and no value from this spectrum is corrected for that. If p, d or f levels of uranium form a band edge, spin–orbit coupling mixes them, which can brighten a weak or forbidden transition, though not one that parity forbids, and can shrink the spread between polarisations. r²SCAN+U misplaces the f levels of uranium, so the transitions from or to them are unreliable.", "Spin–orbit coupling, which is left out, splits a partly filled f shell, and may change the gap and this spectrum markedly.", "The onsets share the error of HSE06's gap. We have no test on such magnets, and in our tests on four magnetic dioxides of actinides HSE06 missed the measured gap by 0.3 eV on average.", "The remaining notes are on the crystal's structure and ground state.", "The ground state's moments on uranium are the spins alone, without the orbital moments that spin–orbit coupling brings. The real moments on uranium, and their order, may be quite different, or they may vanish.", "In our tests on UO₂, CeO₂ and CeF₃, the gap in r²SCAN+U was about 1 to 3 eV too narrow (against the measured gaps in Chen and Kaltsoyannis, J. Phys. Chem. C 126, 11426, 2022; Lukens et al., Chemical Science, 2023; and Itoh et al., Journal of Luminescence, 2009).", "With spin–orbit coupling a gap in r²SCAN+U is usually too narrow, so it needn't be nearer the real one than the gap without.", "r²SCAN+U can choose the wrong magnetic order, or give one to a crystal that really has none."], "values": {"refractive_index_at_long_wavelengths": 1.82, "electronic_permittivity": 3.3, "refractive_index_at_589_nm": 1.86, "refractive_index_at_589_nm_by_polarisation": {"along a": 1.86, "along b": 1.86, "along c": 1.85}, "birefringence_at_long_wavelengths": 0.015, "birefringence_at_589_nm": 0.011, "abbe_number": 29, "onset_of_direct_absorption_at_1_per_μm_eV": 4.6, "onset_above_band_gap_eV": 0.92, "onset_of_direct_absorption_at_10_per_μm_eV": 5.08, "direct_absorption_at_589_nm_per_μm": 0, "efficiency_of_an_ideal_solar_cell_0.5_μm_thick_by_direct_absorption_percent": 0.0}, "structure": {"cell": {"a": 4.13, "b": 4.141, "c": 17.986}, "sites": [["Na", "2a", 0, 0, 0], ["U", "2b", 0.5, 0, 0.2733], ["O", "2a", 0, 0, 0.2768], ["O", "2b", 0.5, 0, 0.7774], ["Br", "2b", 0.5, 0, 0.1154], ["Br", "2b", 0.5, 0, 0.4368]], "relaxed_in": "r²SCAN+U (U = 1 eV on uranium)", "starting_structure": "a calculated one, made by putting other elements into a structure from the Materials Project or the Crystallography Open Database and relaxing it with the learned potential PET-OMat"}, "ground_state": {"method": "r²SCAN+U", "program": "dft", "energy_above_hull_meV_per_atom": 43, "magnetic_order": "antiferromagnetic"}, "notes_on_the_results": {"notes": ["Every transition is moved up by 1.46 eV, which makes the least direct gap 3.68 eV, as in HSE06. That is also its band gap.", "The transition across r²SCAN+U's least direct gap is forbidden or nearly so: its Kane energy 2|p|²/m is under 0.01 eV. No transition at that point up to 3.0 eV higher has a mean Kane energy of 1 eV.", "Direct absorption that is under 1 per μm, but can still matter in a thick piece, begins at the least direct gap of 3.68 eV.", "Some polarisation reaches 1 per μm at 4.52 eV, and at 4.92 eV all of them do, a spread of 0.40 eV. By axis, it is first reached at 4.92 eV along a, 4.68 eV along b and 4.52 eV along c.", "Up to 11 eV, the mean ε₂, smoothed by 0.1 eV, has peaks of 2.3 at 5.7 eV, 4.6 at 7.7 eV, 4.4 at 9.1 eV and 4.8 at 10.0 eV."]}, "run_times": {"this_property": ["HSE06 single point with band energies, 2 runs (12 atoms, 30 k-points, bands at 6 k-points, spin-polarised): 5.8 to 11 min each on 16 vCPUs (Intel Xeon).", "PBEsol+U single point, 2 runs (12 atoms, 12 k-points, spin-polarised): 23 to 28 s each on 4 vCPUs (Intel Xeon).", "PBEsol+U search for the lowest filling of the orbitals (12 atoms, 12 k-points, spin-polarised, light settings): 49 s on 4 vCPUs (Intel Xeon).", "r²SCAN+U single point with independent-particle optics, 2 runs (12 atoms, 192 k-points, spin-polarised): 85 s (1 k-point for the optics, 46 empty bands) and 30 min (80 empty bands, k·p interpolation between the k-points) on 16 vCPUs (Intel Xeon).", "Together these used 13 vCPU-hours."]}}